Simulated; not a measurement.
{"formula": "Ca3Pd8Ga", "space_group": "R3m", "property": "electric field gradients and quadrupole couplings", "method": {"name": "r²SCAN", "program": "our DFT code", "known_error": "In our tests on 74 crystals, 83 quadrupole couplings of various elements lay typically 10% from the measured ones, and within 25% four times in five, though small ones can be far off."}, "notes": ["The gradients are for atoms at rest. Vzz is the tensor's principal value of largest size. A coupling is the size of eQVzz/h, for the isotope's tabulated quadrupole moment Q (Stone, IAEA, INDC(NDS)-0833, 2021). A site's number counts its element's sites in the structure's order."], "caution": "Some of these results are doubtful; see the notes after them.", "values": {"sites": {"Ca1": {"Vzz_1e21_V_per_m2": 0.19, "asymmetry": 0.0, "isotope": "43Ca", "quadrupole_coupling_size_MHz": 0.187, "highest_NQR_line_MHz": 0.04}, "Ca2": {"Vzz_1e21_V_per_m2": -0.27, "asymmetry": 0.0, "isotope": "43Ca", "quadrupole_coupling_size_MHz": 0.271, "highest_NQR_line_MHz": 0.058}, "Ca3": {"Vzz_1e21_V_per_m2": 1.69, "asymmetry": 0.0, "isotope": "43Ca", "quadrupole_coupling_size_MHz": 1.67, "highest_NQR_line_MHz": 0.357}, "Pd1": {"Vzz_1e21_V_per_m2": -6.75, "asymmetry": 0.0, "isotope": "105Pd", "quadrupole_coupling_size_MHz": 108, "highest_NQR_line_MHz": 32.3}, "Pd2": {"Vzz_1e21_V_per_m2": -11.3, "asymmetry": 0.0, "isotope": "105Pd", "quadrupole_coupling_size_MHz": 180, "highest_NQR_line_MHz": 54.1}, "Pd3": {"Vzz_1e21_V_per_m2": -9.53, "asymmetry": 0.12, "isotope": "105Pd", "quadrupole_coupling_size_MHz": 152, "highest_NQR_line_MHz": 45.5}, "Pd4": {"Vzz_1e21_V_per_m2": -9.76, "asymmetry": 0.2, "isotope": "105Pd", "quadrupole_coupling_size_MHz": 156, "highest_NQR_line_MHz": 46.4}, "Ga": {"Vzz_1e21_V_per_m2": -4.63, "asymmetry": 0.0, "Vzz_axis": "along c", "isotope": "69Ga", "quadrupole_coupling_size_MHz": 19.2, "highest_NQR_line_MHz": 9.58}}}, "structure": {"cell": {"a": 5.394, "c": 26.248}, "sites": [["Ca", "3a", 0, 0, 0], ["Ca", "3a", 0, 0, 0.1305], ["Ca", "3a", 0, 0, 0.5189], ["Pd", "3a", 0, 0, 0.3166], ["Pd", "3a", 0, 0, 0.8175], ["Pd", "9b", 0.167, 0.833, 0.4], ["Pd", "9b", 0.1667, 0.8333, 0.9013], ["Ga", "3a", 0, 0, 0.65]], "relaxed_in": "r²SCAN", "starting_structure": "a guess, made by putting other elements into a known structure and scaling its cell"}, "ground_state": {"method": "r²SCAN", "program": "our DFT code", "energy_above_hull_meV_per_atom": 99, "magnetic_order": "none"}, "notes_on_the_results": {"notes": ["By Löwdin's projections, Ga's p orbital along the axis of Vzz holds 0.70 electrons, and the two across it 0.61 each on average. These counts move charge from anions to cations, so they compare only between sites with like neighbours, and to about 0.03 electron. In our tests an imbalance of under 0.2 electron followed the gradient poorly.", "The gradient at Pd1, Pd2, Pd3 and Pd4 is what is left of large parts that cancel. In our repeats of gradients over 0.3 × 10²¹ V/m² that passed our other checks, our DFT code's and VASP's sizes differed by over a quarter at 3 of 36 sites of Pd and 12 of 55 of Pt.", "At Ca1, Ca2, Ca3, Pd1, Pd2, Pd3 and Pd4, a coarser mesh of k-points may change the gradient by up to a quarter, or by 0.04 × 10²¹ V/m² where it is small.", "The remaining notes are on the crystal's structure and ground state.", "The crystal's relaxation moved far from the starting structure."]}, "run_times": {"this_property": ["Our DFT code, r²SCAN single point with electric field gradients (12 atoms, 864 k-points): 24 s on 16 vCPUs (Intel Xeon).", "Our DFT code, r²SCAN single point with electric field gradients (12 atoms, 500 k-points): 81 s on 4 vCPUs (Intel Xeon).", "Our DFT code, r²SCAN single point (12 atoms, 500 k-points): 73 s on 4 vCPUs (Intel Xeon).", "Together these used 17 vCPU-minutes."]}}